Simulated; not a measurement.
{"formula": "K3TlIn2Cl6", "space_group": "C2/m", "property": "effective masses", "method": {"name": "r²SCAN+rVV10 without spin–orbit coupling or phonons, as the bare bands' conductivity masses, averaged over each edge's carriers at 300 K", "program": "The DFT code and BoltzTraP2 26.3.1", "known_error": "We have no test on bands as narrow as its holes', whose masses depend strongly on the functional, and whose real carriers often hop as small polarons, while in our tests the electrons' masses of 12 semiconductors were 8% off HSE06's."}, "notes": ["A carrier's mass is the harmonic mean over directions.", "The distance to the next band is the least at one k-point, among the states within 0.1 eV of the edge.", "Spin–orbit coupling on its heavy atoms can change the masses markedly.", "Coordinates of k are in the reciprocal axes of the conventional cell.", "The remaining notes are on the crystal's structure and ground state.", "Without spin–orbit coupling, the gap in r²SCAN+rVV10 of a halide of Tl or Pb is typically about 10% too narrow."], "structure": {"cell": {"a": 19.502, "b": 4.416, "c": 8.97, "beta": 104.58}, "sites": [["K", "2a", 0, 0, 0], ["K", "4i", 0.3334, 0, 0.6665], ["Tl", "2c", 0, 0, 0.5], ["In", "4i", 0.3331, 0, 0.1663], ["Cl", "4i", 0.1646, 0, 0.0891], ["Cl", "4i", 0.1693, 0, 0.5786], ["Cl", "4i", 0.498, 0, 0.7564]], "relaxed_in": "r²SCAN+rVV10", "starting_structure": "a calculated one from the Alexandria database"}, "values": {"electron_mass_mₑ": 0.51, "electron_masses_by_direction_mₑ": {"along b": 0.45, "at 23° from [101]": 0.46, "at 19° from [10−1]": 0.66}, "electron_density_of_states_mass_mₑ": 0.5, "effective_density_of_conduction_states_at_300_K_per_cm3": 8.9e+18, "conduction_bottom_at": "zone-boundary point k = (1, 0, −0.5)", "distance_to_the_next_conduction_band_eV": 0.23, "hole_mass_mₑ": 12, "hole_masses_by_direction_mₑ": {"at 18° from c": 10, "along b": 12, "at 18° from the normal to the bc plane": 17}, "hole_density_of_states_mass_mₑ": 17, "effective_density_of_valence_states_at_300_K_per_cm3": 1.7e+21, "valence_top_at": "near k = (0.58, 0.39, 0.38)", "distance_to_the_next_valence_band_eV": 0.0}, "ground_state": {"method": "r²SCAN+rVV10", "program": "dft", "energy_above_hull_meV_per_atom": 64, "magnetic_order": "none"}, "run_times": {"this_property": ["r²SCAN+rVV10 single point with band energies, 5 runs (12 atoms, 24 k-points): from 10 s (bands at 50 k-points) to 34 s (bands at 320 k-points) on 16 vCPUs (Intel Xeon), summing to 1.8 min.", "r²SCAN+rVV10 single point with band energies, 2 runs (12 atoms, 24 k-points): 8 s (bands at 10 k-points) and 8 s (bands at 1 k-point) on 4 vCPUs (Intel Xeon).", "BoltzTraP2, band interpolation and Boltzmann transport (12 atoms, 4 bands, 577 irreducible k-points): 23 s on 4 vCPUs (AMD EPYC).", "Together these used 31 vCPU-minutes."]}}